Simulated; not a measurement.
{"formula": "NiIrSb6", "space_group": "C2/m", "property": "orbital make-up of the electronic states", "method": {"name": "r²SCAN+rVV10, with Löwdin's projections of the states", "program": "our DFT code", "known_error": "In our tests on 61 crystals, our DFT code and VASP agreed within 0.05 eV on a centre and 1 point on a share nine times in ten, but another choice of orbitals often changes a share by 10 to 60% of itself, and typically moves a centre by 0.1 eV, or by 0.3 for an early metal's d and 0.7 for a metal's p."}, "notes": ["Our DFT code projects the states on free atoms' orbitals, made orthogonal by Löwdin's method, and our own script averages over energy, so counts and shares are approximate.", "A shell's centre is the mean energy of the middle 80% of its filled states, over all its element's atoms, and its marks are the means around their 10% and 90% points. Its count includes its share of the bonds, so a formally empty shell has one too.", "Energies are from the Fermi level, and states are counted down to −12 eV, or −17 for Sb 5s and Sb 5p. A shell may have gaps between its marks, so its centre is a mean and needn't be a level. Weight in a distant band can pull a mark far out, and the centre too.", "Densities of states are of both spins, and are converged to about 5%, except beside narrow peaks and in dips. Those at the Fermi level are averaged over about 0.1 eV, so beside a steep edge they take in its tail.", "The rest of the states lies in shells that aren't named, such as most elements' outer s, or in no orbital, as between the atoms. Most metals' empty p shells aren't projected on, so their neighbours' counts and shares take in part of that weight.", "These states are calculated without spin–orbit coupling, which would split Ir 5d and Sb 5p."], "structure": {"cell": {"a": 13.027, "b": 9.243, "c": 9.222, "beta": 134.91}, "sites": [["Ni", "4e", 0.25, 0.25, 0], ["Ir", "4f", 0.25, 0.25, 0.5], ["Sb", "4i", 0.1586, 0, 0.5072], ["Sb", "4i", 0.1636, 0, 0.8229], ["Sb", "8j", 0.0045, 0.3443, 0.6662], ["Sb", "8j", 0.156, 0.1618, 0.1519]], "relaxed_in": "r²SCAN+rVV10", "starting_structure": "a calculated one from the Alexandria database"}, "values": {"filled_shells": {"Ni 3d": {"electrons_per_atom": 8.9, "centre_eV": -2.84, "lower_mark_eV": -4.1, "upper_mark_eV": -1.9}, "Ir 5d": {"electrons_per_atom": 8.2, "centre_eV": -3.61, "lower_mark_eV": -5.9, "upper_mark_eV": -2.0}, "Sb 5s": {"electrons_per_atom": 1.7, "centre_eV": -9.91, "lower_mark_eV": -12.3, "upper_mark_eV": -5.1}, "Sb 5p": {"electrons_per_atom": 3.3, "centre_eV": -3.8, "lower_mark_eV": -7.9, "upper_mark_eV": -1.5}}, "states_at_the_fermi_level_per_eV_per_atom": 0.39, "mean_states_per_eV_per_atom_in_ranges_from_the_fermi_level": {"−1.5 to 0 eV": 0.24, "−0.3 to 0 eV": 0.33, "0 to 0.3 eV": 0.45, "0 to 1.5 eV": 0.48}, "shares_at_the_fermi_level_percent": {"Sb 5p": 46, "Ni 3d": 22, "Sb 5s": 15, "Ir 5d": 12, "the rest": 5}, "states_at_the_fermi_level_per_eV_per_atom_of_its_element": {"Ni 3d": 0.69, "Ir 5d": 0.37, "Sb 5s": 0.077, "Sb 5p": 0.24}}, "ground_state": {"method": "r²SCAN+rVV10", "program": "our DFT code", "energy_above_hull_meV_per_atom": 36, "magnetic_order": "none"}, "notes_on_the_results": {"notes": ["Within 1.5 eV of the Fermi level the density of states, per eV and atom and averaged over about 0.1 eV, is highest (0.62) at the lower end of that range. Within 1.5 eV of the Fermi level it is lowest (0.005) at −0.75 eV."]}, "run_times": {"this_property": ["Our DFT code, r²SCAN+rVV10 single point with density of states (16 atoms, 6×6×6 k-mesh, 10×10×10 k-mesh for the density of states): 2.7 min on 16 vCPUs (Intel Xeon)."]}}